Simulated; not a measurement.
{"formula": "CaMg2Au4Al", "space_group": "R-3m", "property": "Mössbauer parameters", "of": {"nucleus": "197Au"}, "method": {"name": "r²SCAN", "program": "dft", "known_error": "Those of linear gold(I) were 11 to 38% too small, and those of square-planar gold(III) up to 1.9 mm/s off, most of all where the measured one is near zero."}, "notes": ["Spin–orbit coupling is left out, which can move the gradients at and beside Au. In our tests it moved some heavy elements' by next to nothing, and Bi's in Bi₂Se₃ by over half.", "The line was fitted to shifts from −1.47 to +2.45 mm/s, so one outside that range may be further off."], "caution": "Some of these results are doubtful; see the notes after them.", "values": {"sites": {"Au1": {"isomer_shift_mm_per_s": null, "quadrupole_splitting_mm_per_s": 0.53, "Vzz_1e21_V_per_m2": 4.97, "asymmetry": 0, "Vzz_axis": "along c (towards a neighbouring Mg)"}, "Au2": {"isomer_shift_mm_per_s": null, "quadrupole_splitting_mm_per_s": -0.03}}}, "structure": {"cell": {"a": 4.56, "c": 25.584}, "sites": [["Ca", "3a", 0, 0, 0], ["Mg", "6c", 0, 0, 0.2428], ["Au", "6c", 0, 0, 0.1327], ["Au", "6c", 0, 0, 0.3976], ["Al", "3b", 0, 0, 0.5]], "relaxed_in": "r²SCAN", "starting_structure": "a calculated one from the Alexandria database"}, "ground_state": {"method": "r²SCAN", "program": "dft", "energy_above_hull_meV_per_atom": 79, "magnetic_order": "none"}, "notes_on_the_results": {"notes": ["The parameters are for atoms at rest. Velocities are for the γ ray of 77.3 keV. The splitting has the sign of eQVzz, for the ground level's tabulated quadrupole moment Q of +547 mb (Stone, IAEA, INDC(NDS)-0833, 2021). A site's number counts its element's sites in the structure's order.", "At Au1 the isomer shift comes out as +3.36 mm/s.", "At Au2 the isomer shift comes out as +6.51 mm/s.", "At Au2, a coarser mesh of k-points changes the quadrupole splitting by 0.02 mm/s.", "So its gradient, in 10²¹ V/m², isn't given as a value: Vzz = −0.26 along c (towards a neighbouring Al) and η = 0.", "By Löwdin's projections in the DFT code, Au1's d orbitals hold 9.73 electrons, and dxy + dx²−y² − (dxz + dyz)/2 − dz² is −0.03, with z along the axis of Vzz; Au2's d orbitals hold 9.74 electrons, and dxy + dx²−y² − (dxz + dyz)/2 − dz² is +0.04, with z along the axis of Vzz. These counts move charge from anions to cations, so they compare only between sites with like neighbours, and to about 0.03 electron. A positive imbalance makes Vzz more positive, but uneven p orbitals, which aren't counted, often outweigh it.", "The isomer shift is against a source in Pt, from the density at the nucleus by a straight line that is fitted to the measured shifts of 12 sites. It misses those by nearly a fifth of their range, so the shift isn't given as a value."]}, "run_times": {"this_property": ["r²SCAN single point with electric field gradients (8 atoms, 2,916 k-points): 52 s on 4 vCPUs (Intel Xeon).", "r²SCAN single point with electric field gradients on a coarser k-mesh as a check (8 atoms, 1,372 k-points): 81 s on 4 vCPUs (Intel Xeon).", "r²SCAN single point (8 atoms, 722 k-points): 27 s on 4 vCPUs (Intel Xeon).", "Together these used 11 vCPU-minutes."]}}